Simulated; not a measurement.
{"formula": "NbNiRu", "space_group": "Amm2", "property": "magnetic ground state among collinear orders", "method": {"name": "r²SCAN", "program": "dft", "known_error": "On metals of V to Ni other than oxides and halides in our tests, it told rightly whether a magnet has a net moment or is an antiferromagnet in 82 of 96, made strong magnets' net moments 14% too large on average, and gave moments to 13 of 22 that have no magnetic order. Its competing phases and elements may have used any of our builds. Put on one zero, their energies agreed within 0.13 meV per atom in nine of ten, but about one magnetic run in fifty ended in another state."}, "notes": ["The moments are spins alone, and a site's is that within a sphere whose radius is about 0.4 of its atom's shortest bond.", "A label such as Ni1 counts that element's sites, in the structure's order.", "Moments that are too large can reverse the polarisation's sign, as they do in iron.", "In our tests r²SCAN made most magnetic metals' net moments too large, a few by over half. A weak moment can be several times too large, and even a large one may not be real."], "caution": "Some of these results are doubtful; see the notes after them.", "structure": {"cell": {"a": 3.789, "b": 3.731, "c": 11.765}, "sites": [["Nb", "2a", 0, 0, 0], ["Nb", "2a", 0, 0, 0.3096], ["Ni", "2b", 0.5, 0, 0.1519], ["Ni", "2b", 0.5, 0, 0.4889], ["Ru", "2a", 0, 0, 0.6493], ["Ru", "2b", 0.5, 0, 0.8185]], "relaxed_in": "r²SCAN", "starting_structure": "a calculated one from the Alexandria database"}, "values": {"magnetic_order": "ferromagnetic", "kind_of_order_is_decided_in_this_method": false, "net_moment_μB_per_formula_unit": 0.16, "magnetisation_T": 0.045, "site_moments_μB": {"Ni1": 0.09, "Ni2": 0.17, "Ru1": 0.03}, "spin_polarisation_at_fermi_level_percent": -3, "list_of_orders": [{"order": "parallel spins", "energy_meV_per_magnetic_atom": 0}, {"order": "no moments", "energy_meV_per_magnetic_atom": 1.6}]}, "ground_state": {"method": "r²SCAN", "program": "dft", "energy_above_hull_meV_per_atom": 51}, "notes_on_the_results": {"notes": ["By their coarse meshes of k-points, the list's energies can be several meV off.", "The polarisation is averaged over about 0.1 eV, and is negative since it favours the minority spin.", "The magnetic order is undecided, since the lowest states are too close to rank with confidence. The values are for one of them. DFT often gives a metal weak moments that the real one lacks, so this one's may not be real.", "This is the lowest state found from eight collinear starts. The list's distances and energies, per magnetic atom, are from rougher runs with fewer k-points, on the structure relaxed from parallel spins. With the two compared states relaxed and with the full k-points, the best other state lies 1.5 meV per magnetic atom higher. The atoms that count as magnetic here are half of the Ni."]}}